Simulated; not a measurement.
{"formula": "CrPt9Sb2", "space_group": "P4/mmm", "property": "band gap", "method": {"name": "HSE06, without phonons or spin–orbit coupling", "program": "dft", "known_error": "In our tests HSE06 closed several narrow gaps, of up to 0.3 eV, and an optical one of 0.75 eV. A zero can also be false where the real crystal has a lower symmetry."}, "notes": ["The run keeps the crystal's symmetry, so it could miss a gap that needs orbitals or charges to order.", "The remaining notes are on the crystal's structure and ground state.", "r²SCAN puts the magnetic metals Cr, Fe and Co too low in energy beside many of their compounds, so one that has been made can seem unstable, most of all where that element is among its competing phases.", "r²SCAN can give a metal moments that are too large, or that the real one lacks, and can choose the wrong order."], "caution": "The crystal's structure or ground state is in some doubt; see the notes after the results.", "values": {"band_gap_eV": 0.0}, "structure": {"cell": {"a": 3.981, "c": 12.174}, "sites": [["Cr", "1a", 0, 0, 0], ["Pt", "1c", 0.5, 0.5, 0], ["Pt", "2e", 0, 0.5, 0.5], ["Pt", "2h", 0.5, 0.5, 0.3362], ["Pt", "4i", 0, 0.5, 0.1599], ["Sb", "2g", 0, 0, 0.3195]], "relaxed_in": "r²SCAN", "starting_structure": "a calculated one from the Alexandria database"}, "ground_state": {"method": "r²SCAN", "program": "dft", "energy_above_hull_meV_per_atom": 77, "band_gap_eV": 0.0, "band_gap_with_spin_orbit_eV": 0.0, "magnetic_order": "antiferromagnetic", "kind_of_order_is_decided_in_this_method": false}, "notes_on_the_results": {"notes": ["The remaining notes are on the crystal's structure and ground state.", "The magnetic order is undecided, since the lowest states are too close to rank with confidence."]}, "run_times": {"this_property": ["HSE06 single point with band energies (24 atoms, 50 k-points, bands at 10 k-points, spin-polarised): 3.3 min on 32 vCPUs (Intel Xeon).", "HSE06 single point (24 atoms, 50 k-points, spin-polarised): 95 s on 16 vCPUs (AMD EPYC).", "Together these used 2.2 vCPU-hours."]}}